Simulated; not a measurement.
{"material": "amorphous Sb₃₃Se₆₇", "nominal_atomic_percent": {"Sb": 33.0, "Se": 67.0}, "how_its_cells_were_made": "A learned potential (a NEP) made 4 melts of about 100 atoms. Molecular dynamics on the forces of r²SCAN+rVV10, by our DFT code at Γ and a low cutoff, cooled them from 1200 to 300 K at 14 K/ps, under 0.3 GPa. The same functional and build, without spin, then relaxed each glass's atoms and volume at 0 K. The load was chosen to bring six trial glasses near their measured densities when a learned potential cooled them. So fast a quench leaves more disorder than a real glass has, and keeps some of its melt's bonds. The composition may really crystallise or unmix.", "cell": "Number 4 of 4. One cell's values scatter about the glass's.", "atoms_in_the_cell": {"Sb": 34, "Se": 69}, "structure": {"method": "A quench on DFT's forces, last relaxed in r²SCAN+rVV10 by our DFT code.", "cubic_cell_side_angstrom": 14.76, "positions_angstrom": {"Sb": [[0.79, 0.33, 11.36], [11.28, 4.59, 8.41], [8.69, 13.5, 12.83], [3.78, 4.5, 12.63], [4.62, 5.43, 8.1], [13.98, 0.48, 7.36], [4.79, 12.1, 14.14], [7.47, 2.69, 13.2], [14.44, 9.37, 3.51], [6.86, 10.18, 9.3], [2.46, 13.38, 8.51], [11.59, 11.53, 9.33], [13.78, 7.2, 7.46], [10.05, 4.28, 5.02], [2.32, 8.21, 5.85], [5.96, 7.21, 4.71], [11.34, 10.81, 5.64], [2.3, 1.41, 0.89], [4.91, 11.44, 6.22], [3.04, 14.53, 3.96], [11.53, 4.58, 12.39], [4.14, 8.28, 13.95], [7.91, 9.31, 14.17], [7.71, 5.8, 1.15], [11.49, 1.33, 14.55], [6.35, 10.74, 2.55], [0.44, 12.41, 14.56], [0.56, 5.92, 0.12], [11.24, 0.47, 5.25], [1.54, 8.4, 10.99], [6.95, 0.54, 7.04], [9.94, 12.47, 2.36], [1.08, 3.79, 7.29], [9.64, 8.12, 10.81]], "Se": [[4.24, 9.18, 4.33], [14.38, 3.45, 0.38], [1.41, 3.81, 11.86], [9.79, 2.29, 6.62], [0.88, 7.08, 4.01], [10.97, 0.2, 9.65], [8.97, 10.3, 3.26], [5.67, 7.09, 2.14], [4.15, 14.55, 1.57], [3.04, 5.22, 0.26], [1.73, 0.46, 6.72], [4.29, 9.54, 8.65], [6.51, 2.08, 9.13], [10.22, 4.18, 14.72], [14.3, 2.48, 9.01], [5.22, 1.9, 5.64], [0.01, 13.27, 9.71], [2.05, 2.12, 3.34], [10.24, 13.36, 8.05], [12.27, 8.57, 4.73], [11.41, 9.65, 0.97], [4.01, 6.83, 11.56], [5.97, 12.76, 4.15], [10.26, 1.16, 2.95], [2.76, 10.61, 10.09], [6.24, 14.13, 11.82], [12.23, 12.37, 3.74], [13.39, 13.06, 12.77], [8.56, 14.34, 3.64], [13.27, 11.14, 7.4], [12.4, 6.62, 9.61], [10.11, 7.9, 0.11], [9.54, 4.68, 10.84], [1.24, 6.1, 8.45], [3.41, 3.26, 8.54], [13.47, 1.76, 5.09], [9.97, 9.59, 8.64], [0.88, 13.15, 3.18], [13.16, 4.99, 6.3], [11.62, 5.46, 1.42], [12.05, 1.97, 12.12], [6.98, 4.18, 8.23], [12.92, 8.41, 12.47], [13.09, 3.86, 2.31], [1.73, 9.16, 13.48], [7.1, 10.15, 6.7], [9.64, 6.01, 6.9], [9.18, 10.39, 12.17], [7.1, 12.42, 0.67], [7.48, 4.49, 4.22], [0.21, 5.79, 12.3], [7.26, 7.69, 9.86], [0.09, 14.55, 1.42], [3.19, 0.35, 10.27], [3.73, 10.58, 1.14], [13.98, 9.86, 10.98], [8.85, 0.25, 10.72], [6.48, 2.42, 3.73], [1.07, 10.61, 5.29], [13.47, 9.11, 14.69], [2.16, 13.5, 13.01], [7.24, 6.83, 13.51], [6.27, 3.66, 0.49], [3.98, 5.65, 5.46], [8.82, 0.84, 14.61], [5.52, 10.05, 12.56], [5.38, 13.46, 8.04], [11.56, 13.41, 14.21], [5.44, 1.05, 13.26]]}}, "density": {"method": "The volume that r²SCAN+rVV10 gave in our DFT code, after its own quench.", "known_error": "It wasn't checked against measurements of glasses with Sb or Te.", "g_per_cm3": 4.95}, "thermal_conductivity": {"method": "Calculated by the harmonic theory of Allen and Feldman, in r²SCAN+rVV10 without spin, by our plane-wave PAW DFT code. That relaxed the cell's atoms again at its volume, to 0.003 eV/Å, and found its force constants by perturbation theory, at 300 eV and Γ. They were interpolated to 4×4×4 wavevectors, with the long-ranged forces of the Born charges. A mode's diffusivity sums its couplings to the others by the heat flux, and we gave that sum's delta function a Gaussian's standard deviation of 0.32 meV, which is four spacings of the lower half of the modes. The modes have Bose–Einstein statistics, and the structure is frozen at every temperature. Anharmonicity, the long free paths of sound waves, any electrons' heat and a film's interfaces are left out.", "known_error": "It usually reads low, and it failed its check on changes. For about 35 chalcogenide glasses and films at room temperature, it gave a median of about 0.75 of the measured value, and 0.6 to 1.15 for eight in ten. Most bulk selenides read about 0.7, as did Ge₂Sb₂Te₅, the best-measured film, while one laboratory's films and two Te-rich glasses mostly read high. It followed the changes among bulk Ge–Ga–Se glasses, but among like tellurides it did worse than assuming none. Other temperatures are unchecked, and many such glasses soften or crystallise below 600 K. Those checks were on cells that learned potentials had cooled, and none has tested cells that DFT cooled.", "at_300_k_w_per_m_k": 0.15, "along_x_y_and_z_at_300_k_w_per_m_k": [0.163, 0.144, 0.143], "by_temperature_w_per_m_k": {"100 K": 0.135, "150 K": 0.143, "200 K": 0.147, "250 K": 0.149, "300 K": 0.15, "400 K": 0.151, "500 K": 0.151, "600 K": 0.152}}, "dielectric_response": {"method": "Perturbation theory in r²SCAN+rVV10 by our DFT code, on one shifted k-point, with the ions' part from the harmonic modes at Γ. One soft mode can dominate that part in a cell.", "known_error": "These weren't checked against measurements, and defect levels in a quenched cell's gap can inflate them. In 99 chalcogenide cells the electronic constant was a median 6% above that of a method in VASP, and the static one 9%.", "electronic_dielectric_constant": 9.82, "static_dielectric_constant": 22.1, "mean_born_charges_e": {"Sb": 3.03, "Se": -1.49}}, "run_times": ["r²SCAN+rVV10 relaxation, perturbation theory with a field and Allen–Feldman sums in our DFT code (103 atoms): 8,452 s on 16 vCPUs (Intel Xeon)."]}